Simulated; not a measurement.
{"series": "Ni(Me-amd)2* (Me-amd is N,N'-dimethylacetamidinate, C4H9N2), on the clean faces of conductors", "what_changes": "the face", "about": "These values are gathered from the members' own records, and the series may have further members that aren't given here. A pair of members is compared in the methods that have both. The methods disagree on it if two put it in opposite orders, each by more than any stated margin, and it's otherwise too close to tell if one is within that margin. Signs are counted likewise. A percentage is null where the mean size is within the margin. Agreement between methods doesn't show that they're right.", "quantities": [{"quantity": "the energy of Ni(Me-amd)2(g) → Ni(Me-amd)2*, in eV", "methods_and_checks": ["Plane-wave PAW DFT. rev-vdW-DF2 made the structures and vibrations, from starts that learned potentials proposed, and r²SCAN+rVV10, optB88-vdW and RPBE are single points on those structures. optB88-vdW is close kin to rev-vdW-DF2, so their agreement shows little, and RPBE has no dispersion, so it binds large fragments too weakly. A star marks what is adsorbed. Each fragment is alone in its cell on a clean face, where a film that grows is crowded and rough. Energies are electronic, with no zero-point energy unless they say so. Against 9 binding energies of H, O and small molecules on Ru, Rh and Ir, derived from measurements, the mean absolute error was 0.33 eV (29% of the mean size) in rev-vdW-DF2, 0.49 (43%) in r²SCAN+rVV10, 0.33 (29%) in optB88-vdW and 0.29 (25%) in RPBE. In rev-vdW-DF2, all of them were too strong. RPBE's error is mostly that of NH₃ and two alkanes, which it binds too weakly or not at all. In rev-vdW-DF2, 7 differences between them of over 0.2 eV (0.61 on average) were 25% off, and 100% had the right sign. So rev-vdW-DF2 missed our pass mark (0.2 eV and 25%, with differences under 50% off and 85% right in sign). Trends between faces are barely tested. No measured case had a halogen, a precursor or a large ligand, or was on Mo or a compound. In all 26 whole reactions that were checked against tabulated enthalpies (of metal halides, carbonyls and RuO₄), all four methods put the way from the gaseous precursor to the film too far uphill, by a mean 1.6 to 1.9 eV a molecule (47% to 57% of the mean size). Their spread doesn't show this error, and how it's shared among the steps is unknown."], "members": [{"member": "Ni(111)", "rev-vdW-DF2": -3.37, "r²SCAN+rVV10": -3.81, "optB88-vdW": -3.37}, {"member": "NiAl(100)", "note": "In DFT 1 of its 5 starts didn't stay whole, and the lowest of those became Ni(Me-amd)* + Me-amd*, so this minimum may be a high and short-lived one, whose energy is no guide to how strongly the face binds it.", "r²SCAN+rVV10": -6.67, "optB88-vdW": -6.45}, {"member": "NiAl(110)", "rev-vdW-DF2": -3.33, "r²SCAN+rVV10": -3.45, "optB88-vdW": -3.51}, {"member": "NiSi(010)", "note": "It moves distant atoms of the slab by up to 0.48 Å, so its energy may include a change of the face itself. In DFT 2 of its 4 starts didn't stay whole, and the lowest of those became Ni(Me-amd)* + Me-amd*, so this minimum may be a high and short-lived one, whose energy is no guide to how strongly the face binds it. ", "rev-vdW-DF2": -4.97, "r²SCAN+rVV10": -5.52, "optB88-vdW": -4.86}, {"member": "NiSi(111)", "rev-vdW-DF2": -4.87, "r²SCAN+rVV10": -5.34, "optB88-vdW": -4.96}, {"member": "NiSi₂(111)", "rev-vdW-DF2": -3.96, "r²SCAN+rVV10": -4.29, "optB88-vdW": -4.1}, {"member": "Ni₂Al₃(10-11)", "note": "In DFT 2 of its 4 starts didn't stay whole, and the lowest of those became Ni(Me-amd)* + Me-amd*, so this minimum may be a high and short-lived one, whose energy is no guide to how strongly the face binds it.", "rev-vdW-DF2": -5.42, "r²SCAN+rVV10": -5.64, "optB88-vdW": -5.56}, {"member": "δ-Ni₂Si(100)", "rev-vdW-DF2": -4.35, "r²SCAN+rVV10": -4.62, "optB88-vdW": -4.39}]}]}